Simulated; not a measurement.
{"material": "amorphous Hf₉₂Al₈ oxide", "family": "amorphous high-κ oxides", "design": {"base": "Hf", "second": "Al", "second_percent": 8, "third": null, "third_percent": 0, "fourth": null, "fourth_percent": 0, "nitrogen": 0}, "nominal_atomic_percent": {"Al": 2.7, "Hf": 31.08, "O": 66.22}, "method": "One cell of this glass, which learned potentials quenched from the melt and DFT then relaxed. One cell's values scatter about the glass's. Springs kept the hot anions from pairing. So fast a quench leaves more disorder than a real glass has, and the composition may really crystallise or unmix. VASP then calculated the cells in r²SCAN+rVV10 at one k-point, without spin. A cell counts as relaxed if no force is over 0.15 eV/Å. A learned potential proposes how the ions follow a strain or a field, and directions in which it slides are pinned. That can leave one cell's modulus a fifth too high. The moduli are Voigt's averages, an upper bound. Neighbours are counted within 1.32 times the cation's usual distance to its three nearest anions, and their means are over the cations. The mean bond length averages each kind of bond's median. The formation energy is from the elements' crystals and molecules, whose runs had their own cutoff and k-meshes, with no correction. The electrons' responses are plain r²SCAN's. The spectrum is of independent electrons on a finer mesh, with the empty bands raised by HSE06's shift. Tauc's line is fitted where α is 30,000 to 200,000 per cm, and no gap is given where it ends well below the cells' lowest transitions. The index is at 633 nm, from ε∞ in a finite field, with that spectrum's dispersion.", "check_against_measurements": {"summary": "Against measurements on dense films and bulk glasses of oxides and oxynitrides, this method's mean error, and its root-mean-square error in a change, were: density 1% low and 5% (45 cases); Young's modulus 18% low and 21% (29 cases); index 1% high and 3% (34 cases); dielectric constant κ 3% low and 37% (76 cases); Tauc gap 13% low and 23% (31 cases, and 1 with no value). Over amorphous materials of all sorts, they were 1% high and 2% for 50 bond lengths, and 1% high and 13% for 53 coordination numbers. No formation energy or thermal conductivity was compared.", "properties": {"density": {"bar": "met", "least_change_taken_as_resolved": "12%"}, "Young's modulus": {"bar": "missed, with an error in a change of 21% (23% among films), against a bar of 11% and 64% for predicting no change", "least_change_taken_as_resolved": "26%"}, "refractive index": {"bar": "missed, with an error in a change of 4.1% among films, against a bar of 3.5% and 19% for predicting no change", "least_change_taken_as_resolved": "7%"}, "dielectric constant κ": {"bar": "missed, with an error in a change of 37% (45% among films), against a bar of 15% and 90% for predicting no change", "least_change_taken_as_resolved": "57%"}, "Tauc gap": {"bar": "missed, with an error in a change of 23%, against a bar of 9% and 39% for predicting no change", "least_change_taken_as_resolved": "26%"}, "mean bond length": {"bar": "missed, with an error in a change of 2.7% among films, against a bar of 2% and 22% for predicting no change", "least_change_taken_as_resolved": "4%"}, "mean coordination number": {"bar": "missed, with an error in a change of 13% (15% among films), against a bar of 10% and 69% for predicting no change", "least_change_taken_as_resolved": "17%"}}}, "atoms_in_the_cell": {"Al": 2, "Hf": 31, "O": 65}, "density_g_per_cm3": 9.049, "youngs_modulus_gpa": 127.845, "mean_coordination": 6.364, "mean_bond_length_angstrom": 2.097, "formation_energy_ev_per_atom": -3.691, "static_dielectric_constant": 20.787, "refractive_index": 2.052, "tauc_gap_ev": 5.529, "bulk_modulus_gpa": 111.481, "shear_modulus_gpa": 48.838, "electronic_dielectric_constant": 4.096, "hse06_gap_between_levels_at_gamma_ev": 5.45, "failures": [], "structure_from_the_learned_potential": {"cubic_cell_side_angstrom": 10.714, "positions_angstrom": {"Al": [[9.691, 0.191, 1.038], [2.217, 2.04, 5.356]], "Hf": [[8.139, 9.449, 3.719], [3.376, 4.861, 2.658], [6.577, 5.063, 10.106], [6.472, 10.465, 1.332], [0.952, 3.865, 8.298], [9.435, 3.233, 0.779], [4.017, 10.167, 3.517], [0.154, 0.277, 9.01], [9.034, 2.029, 3.878], [5.615, 9.63, 6.304], [7.683, 1.532, 9.067], [5.426, 2.367, 4.858], [8.482, 9.786, 7.109], [9.132, 7.65, 0.898], [4.048, 1.508, 0.323], [2.219, 9.409, 0.358], [0.244, 10.497, 5.156], [5.685, 5.606, 4.787], [2.442, 9.422, 6.974], [4.412, 3.049, 7.963], [7.73, 3.756, 6.828], [1.064, 7.803, 3.439], [0.8, 4.826, 5.066], [1.588, 2.137, 2.416], [8.789, 5.416, 3.477], [0.596, 5.606, 0.466], [3.55, 5.73, 9.841], [6.081, 7.114, 1.98], [0.072, 6.97, 8.056], [5.022, 8.613, 9.491], [7.151, 6.925, 7.209]], "O": [[7.446, 2.61, 5.095], [0.208, 10.031, 0.175], [7.705, 5.597, 5.573], [8.491, 9.621, 1.203], [2.841, 1.057, 3.842], [3.3, 3.025, 1.551], [10.199, 9.378, 3.484], [1.349, 3.291, 6.348], [1.407, 8.875, 5.094], [9.798, 3.934, 4.607], [5.071, 5.805, 0.803], [8.457, 3.45, 2.566], [2.118, 3.549, 3.945], [2.232, 0.759, 1.013], [0.386, 1.619, 4.33], [6.878, 0.346, 7.267], [5.305, 6.599, 8.96], [10.712, 5.282, 7.012], [6.435, 2.805, 8.08], [4.083, 10.131, 10.707], [7.5, 6.548, 0.425], [4.549, 6.51, 3.302], [7.393, 8.836, 5.512], [7.571, 5.289, 8.272], [10.365, 6.48, 4.287], [10.233, 1.507, 2.068], [2.046, 6.027, 3.805], [6.139, 8.657, 0.445], [8.802, 10.464, 8.947], [9.296, 1.437, 10.514], [4.956, 0.765, 2.157], [8.974, 2.544, 7.771], [10.335, 4.237, 9.942], [6.26, 0.993, 10.498], [0.951, 2.024, 8.946], [0.526, 7.566, 1.449], [5.541, 0.354, 4.802], [3.853, 9.295, 5.342], [1.833, 0.525, 6.27], [4.851, 3.885, 3.719], [2.547, 5.563, 0.927], [3.775, 1.649, 9.1], [3.876, 2.234, 6.116], [10.54, 10.036, 7.138], [8.938, 0.159, 5.216], [5.608, 4.102, 6.197], [5.506, 7.155, 6.058], [4.276, 9.565, 7.845], [0.638, 3.764, 1.56], [1.804, 9.854, 8.984], [9.552, 5.615, 1.587], [3.269, 7.787, 10.18], [8.205, 7.579, 2.827], [10.026, 7.124, 9.93], [7.664, 3.447, 10.475], [6.836, 5.569, 3.129], [7.787, 0.594, 2.849], [2.633, 9.014, 2.438], [2.951, 4.399, 8.229], [4.84, 4.041, 9.808], [9.054, 7.75, 7.275], [5.985, 9.087, 2.955], [1.444, 5.823, 9.326], [6.706, 8.69, 8.079], [1.719, 7.636, 7.343]]}}, "structure_relaxed_by_dft": {"cubic_cell_side_angstrom": 10.674, "positions_angstrom": {"Al": [[9.68, 0.194, 1.037], [2.187, 2.049, 5.319]], "Hf": [[8.103, 9.428, 3.688], [3.333, 4.876, 2.645], [6.517, 4.974, 10.028], [6.419, 10.413, 1.294], [0.929, 3.862, 8.269], [9.399, 3.233, 0.793], [4.01, 10.132, 3.482], [0.176, 0.286, 9.001], [8.993, 2.017, 3.879], [5.599, 9.579, 6.281], [7.688, 1.548, 9.039], [5.379, 2.339, 4.783], [8.463, 9.755, 7.091], [8.988, 7.603, 0.859], [4.126, 1.625, 0.314], [2.302, 9.445, 0.338], [0.251, 10.461, 5.15], [5.619, 5.59, 4.777], [2.45, 9.386, 6.945], [4.388, 2.983, 7.93], [7.696, 3.74, 6.776], [1.032, 7.785, 3.422], [0.771, 4.821, 5.052], [1.597, 2.142, 2.388], [8.722, 5.384, 3.454], [0.549, 5.623, 0.47], [3.519, 5.698, 9.836], [6.015, 7.058, 1.96], [0.099, 6.969, 8.029], [5.055, 8.548, 9.455], [7.173, 6.901, 7.14]], "O": [[7.388, 2.581, 5.066], [0.271, 10.017, 0.212], [7.656, 5.564, 5.528], [8.467, 9.611, 1.23], [2.841, 1.071, 3.817], [3.279, 3.071, 1.538], [10.151, 9.352, 3.487], [1.339, 3.293, 6.326], [1.396, 8.832, 5.09], [9.723, 3.908, 4.614], [4.991, 5.741, 0.809], [8.392, 3.426, 2.563], [2.09, 3.542, 3.932], [2.311, 0.806, 0.968], [0.394, 1.62, 4.32], [6.853, 0.353, 7.256], [5.274, 6.514, 8.952], [10.653, 5.286, 6.987], [6.418, 2.831, 8.084], [4.245, 10.085, 0.081], [7.423, 6.386, 0.44], [4.5, 6.519, 3.297], [7.372, 8.785, 5.485], [7.549, 5.27, 8.223], [10.293, 6.452, 4.251], [10.197, 1.514, 2.066], [2.026, 6.027, 3.831], [6.28, 8.562, 0.39], [8.786, 10.413, 8.931], [9.33, 1.437, 10.451], [4.962, 0.845, 2.172], [8.968, 2.538, 7.712], [10.293, 4.223, 9.902], [6.274, 1.044, 10.469], [0.996, 2.022, 8.912], [0.379, 7.507, 1.492], [5.538, 0.328, 4.772], [3.836, 9.281, 5.309], [1.839, 0.531, 6.243], [4.799, 3.896, 3.698], [2.488, 5.611, 0.946], [3.807, 1.538, 9.039], [3.853, 2.226, 6.071], [10.531, 9.99, 7.137], [8.901, 0.161, 5.201], [5.581, 4.067, 6.165], [5.479, 7.143, 6.055], [4.28, 9.49, 7.827], [0.634, 3.78, 1.572], [1.842, 9.83, 8.962], [9.448, 5.546, 1.55], [3.287, 7.776, 10.157], [8.129, 7.545, 2.802], [9.946, 7.121, 9.874], [7.66, 3.395, 10.406], [6.766, 5.544, 3.118], [7.731, 0.604, 2.843], [2.587, 8.991, 2.417], [2.949, 4.352, 8.237], [4.769, 3.895, 9.871], [9.053, 7.731, 7.213], [5.89, 9.055, 2.885], [1.424, 5.822, 9.291], [6.711, 8.641, 8.053], [1.772, 7.584, 7.314]]}}, "run_times": ["melt and quench on the learned potential PET-MAD-S 1.6, 6 runs (98 to 101 atoms): 3,828 to 4,053 s each on 4 vCPUs (Intel Xeon).", "r²SCAN+rVV10 relaxation in VASP, 6 runs (98 to 101 atoms): 263 to 586 s each on 16 vCPUs (AMD EPYC, Intel Xeon).", "r²SCAN response to a field in VASP, 4 runs (98 to 101 atoms): 822 to 1,062 s each on 16 vCPUs (Intel Xeon).", "r²SCAN+rVV10 force constants in VASP, 4 runs (98 to 101 atoms): 561 to 976 s each on 16 vCPUs (AMD EPYC, Intel Xeon).", "r²SCAN+rVV10 elastic constants in VASP, 6 runs (98 to 101 atoms): 730 to 1,190 s each on 16 vCPUs (Intel Xeon).", "HSE06 levels in VASP, 4 runs (98 to 101 atoms): 156 to 300 s each on 16 vCPUs (AMD EPYC, Intel Xeon).", "r²SCAN optical spectrum in VASP, 4 runs (98 to 101 atoms): 431 to 806 s each on 16 vCPUs (AMD EPYC, Intel Xeon)."]}